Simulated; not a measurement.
{"formula": "Ca2ScSbO6", "space_group": "C2/m", "property": "phonon spectrum", "method": {"name": "harmonic phonons by finite displacements in r²SCAN", "program": "Our DFT code for the forces and phonopy 4.13 for the interpolation, with our own scripts for the force constants and sums", "known_error": "In our tests of r²SCAN, 11 of 136 crystals with a measured structure had an imaginary mode, and in 7 crystals whose lowest mode was at 20i to 73i cm⁻¹, VASP's lay within 9 cm⁻¹ of it."}, "notes": ["The force constants are from frozen waves at 6 distinct wavevectors, on a superlattice that is at least 11 Å across.", "The LO–TO splitting is from Born charges and ε∞ found by perturbation theory in our DFT code with r²SCAN.", "The optical frequencies at Γ are without the shift of the longitudinal modes.", "The zone's boundary is listed only where a wave doubles the cell.", "The dispersion's lines are in the reciprocal axes of the conventional cell, and run from Γ up to the wave that doubles the primitive cell. A point with * is interpolated, which is least sure for the lowest branches, and can make a real mode imaginary. At ζ = 0 the longitudinal modes have their shift for that direction.", "A negative frequency is an imaginary one.", "Wavevectors q are in the reciprocal axes of the conventional cell.", "The values leave out spin–orbit coupling.", "The remaining notes are on the crystal's structure and ground state.", "The gap in r²SCAN is typically 20 to 30% too narrow, by our tests."], "caution": "Some of these results are doubtful; see the notes after them.", "values": {"has_imaginary_modes": true, "most_imaginary_frequency_cm-1": -125, "most_imaginary_at": "q = (1, 0, 0)", "highest_frequency_cm-1": 784, "optical_frequencies_at_gamma_cm-1": [89, 96, 119, 198, 202, 214, 230, 238, 249, 274, 280, 303, 306, 316, 345, 358, 373, 391, 413, 424, 451, 562, 582, 610, 631, 665, 774], "highest_longitudinal_frequency_at_gamma_cm-1": 784, "frequencies_at_zone_boundary_cm-1": {"q = (1, 0, 0)": [-125, 98, 108, 140, 170, 174, 184, 186, 194, 208, 219, 238, 257, 295, 311, 322, 328, 351, 354, 399, 431, 453, 470, 508, 585, 596, 625, 656, 703, 772], "q = (1, 0, 1/2)": [-25, 112, 124, 134, 137, 150, 158, 167, 222, 223, 237, 240, 264, 298, 319, 323, 344, 348, 364, 380, 385, 416, 491, 507, 553, 572, 625, 634, 769, 776], "q = (0, 0, 1/2)": [52, 78, 125, 126, 153, 159, 160, 169, 199, 221, 236, 249, 281, 301, 304, 328, 330, 355, 366, 388, 390, 391, 492, 499, 567, 571, 624, 639, 769, 777], "q = (1/2, 1/2, 0)": [81, 89, 119, 128, 168, 184, 186, 202, 210, 221, 237, 280, 282, 299, 314, 315, 332, 339, 373, 379, 408, 425, 456, 470, 548, 594, 621, 652, 763, 774], "q = (1/2, 1/2, 1/2)": [99, 107, 134, 162, 164, 166, 168, 183, 189, 216, 250, 266, 270, 274, 294, 304, 322, 350, 365, 380, 426, 434, 464, 509, 570, 606, 636, 647, 745, 749]}, "dispersion_cm-1": {"(ζ, 0, 0)": {"ζ = 0": [0, 0, 0, 89, 96, 119, 202, 214, 218, 230, 239, 249, 280, 303, 305, 316, 338, 355, 358, 385, 413, 424, 451, 477, 562, 582, 631, 664, 741, 774], "ζ = 1/2*": [-101, 83, 106, 118, 142, 160, 181, 191, 191, 225, 236, 247, 275, 298, 314, 318, 328, 350, 358, 392, 423, 445, 457, 489, 571, 582, 627, 659, 728, 775], "ζ = 1": [-125, 98, 108, 140, 170, 174, 184, 186, 194, 208, 219, 238, 257, 295, 311, 322, 328, 351, 354, 399, 431, 453, 470, 508, 585, 596, 625, 656, 703, 772]}, "(0, ζ, 0)": {"ζ = 0": [0, 0, 0, 89, 119, 168, 198, 202, 214, 230, 238, 250, 274, 285, 306, 316, 345, 358, 373, 391, 413, 424, 439, 451, 562, 582, 610, 665, 772, 774], "ζ = 1/2*": [84, 107, 136, 145, 146, 162, 181, 185, 214, 217, 243, 279, 284, 299, 310, 327, 331, 341, 341, 391, 402, 429, 463, 472, 576, 594, 601, 656, 756, 776], "ζ = 1": [-125, 98, 108, 140, 170, 174, 184, 186, 194, 208, 219, 238, 257, 295, 311, 322, 328, 351, 354, 399, 431, 453, 470, 508, 585, 596, 625, 656, 703, 772]}, "(0, 0, ζ)": {"ζ = 0": [0, 0, 0, 89, 96, 119, 202, 206, 214, 230, 241, 249, 280, 289, 303, 316, 332, 356, 358, 388, 413, 424, 451, 495, 562, 582, 631, 635, 773, 774], "ζ = 1/4*": [27, 78, 93, 119, 137, 140, 175, 192, 202, 203, 219, 253, 296, 299, 305, 313, 340, 342, 363, 382, 408, 416, 469, 500, 566, 573, 629, 636, 770, 777], "ζ = 1/2": [52, 78, 125, 126, 153, 159, 160, 169, 199, 221, 236, 249, 281, 301, 304, 328, 330, 355, 366, 388, 390, 391, 492, 499, 567, 571, 624, 639, 769, 777]}}, "density_of_states": {"bin_width_cm-1": 40, "percent_of_modes": [0, 1, 6, 9, 10, 8, 6, 11, 9, 7, 6, 3, 4, 1, 5, 5, 2, 0, 3, 4], "percent_imaginary": 0.8}, "mean_frequency_cm-1": null, "zero_point_energy_meV_per_atom": null, "vibrational_entropy_J_per_K_mol_atoms": null, "isochoric_heat_capacity_J_per_K_mol_atoms": null}, "structure": {"cell": {"a": 9.606, "b": 5.604, "c": 5.577, "beta": 125.1}, "sites": [["Ca", "4i", 0.2486, 0, 0.7295], ["Sc", "2a", 0, 0, 0], ["Sb", "2d", 0, 0.5, 0.5], ["O", "4i", 0.2584, 0, 0.1559], ["O", "8j", 0.0569, 0.2547, 0.315]], "relaxed_in": "r²SCAN", "starting_structure": "a calculated one from the Alexandria database"}, "ground_state": {"method": "r²SCAN", "program": "our DFT code", "energy_above_hull_meV_per_atom": 23, "magnetic_order": "none"}, "notes_on_the_results": {"notes": ["There are imaginary modes at 2 of the 6 wavevectors that were calculated. The lowest calculated mode is 125i cm⁻¹ at the zone-boundary point q = (1, 0, 0). It has 63% of its kinetic energy on O and 37% on Ca. O moves furthest. So the crystal would distort at 0 K, unless zero-point motion prevents it. Heat can make such a structure stable, which harmonic phonons can't show.", "The sums over the modes don't count as values, since they need every mode to be real. With every imaginary mode, which is 0.8% of all, taken as a real one of the same size, the sums over the zone give a mean frequency of 346 cm⁻¹, a zero-point energy of 64.3 meV per atom, and at 298 K an entropy of 19.7 and a heat capacity of 19.4 J/(K·mol of atoms). The lowest gap in the spectrum runs from 520 to 548 cm⁻¹.", "The remaining notes are on the crystal's structure and ground state.", "The crystal lies 23 meV per atom above another structure of this formula, one from the Materials Project in space group P2_1/c."]}, "run_times": {"this_property": ["Our DFT code, r²SCAN single point, 85 runs: from 9 s (10 atoms, 4×4×4 k-mesh) to 35 s (20 atoms, 32 k-points) on 4 vCPUs, summing to 32 min.", "Our DFT code, r²SCAN DFPT permittivity and Born charges with their ground state (10 atoms, 4×4×4 k-mesh, further k-points of its own for the field's response): 11 s on 16 vCPUs (AMD EPYC).", "phonopy, phonon spectrum and thermal properties from given force constants (10 atoms): 4 s on 4 vCPUs (AMD EPYC).", "phonopy, phonon density of states from given force constants (10 atoms): 2 s on 4 vCPUs (AMD EPYC).", "phonopy, phonon dispersion from given force constants (10 atoms): 2 s on 4 vCPUs (AMD EPYC).", "Together these used 2.2 vCPU-hours."]}}